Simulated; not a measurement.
{"formula": "CrS2", "space_group": "R3m", "property": "refractive index and optical absorption", "method": {"name": "r²SCAN+rVV10 by independent particles, moved to HSE06's gap, without excitons, local fields, phonons or spin–orbit coupling", "program": "dft", "known_error": "We have no test on magnets, and in our tests on 54 other crystals with direct gaps over 1.2 eV, it missed the refractive index measured below the gap by 3% on average."}, "notes": ["In a magnet one shift for all transitions is crude, and those within an ion's own shell, which colour many such crystals, are missing. Its magnetic order, with its orbitals, has less symmetry than the given structure, and so adds to any difference between polarisations. Domains, or warmth, would average that part out. Local fields would lower the index and the absorption most for light polarised perpendicular to its layers. In our tests on four layered semiconductors, that index less the one within the layers was 0.2 to 0.6 too high, so a large birefringence may be half the real one, and a small one many times too small or of the wrong sign.", "HSE06 can open a false gap in a magnetic chalcogenide, pnictide or intermetallic compound of V, Cr, Fe, Co or Ni that is really a metal, or make a real gap far too wide: in one of our tests three times the measured one.", "The onsets share the error of HSE06's gap. In our tests on 44 magnetic insulators of 3d metals, HSE06 missed the measured gap, mostly an edge of absorption, by 0.7 eV on average, and was usually too wide.", "The remaining notes are on the crystal's structure and ground state.", "Without a U, the gap in r²SCAN+rVV10 of a compound with moments on an open d shell can be several times too narrow.", "r²SCAN+rVV10 can choose the wrong magnetic order, or give one to a crystal that really has none."], "caution": "Some of these results are doubtful; see the notes after them.", "structure": {"cell": {"a": 3.111, "c": 18.145}, "sites": [["Cr", "3a", 0, 0, 0], ["S", "3a", 0, 0, 0.2533], ["S", "3a", 0, 0, 0.4134]], "relaxed_in": "r²SCAN+rVV10", "starting_structure": "a calculated one from the Alexandria database"}, "values": {"refractive_index_at_long_wavelengths": 4.03, "electronic_permittivity": 16.2, "refractive_index_at_589_nm": 4.09, "refractive_index_at_589_nm_by_polarisation": {"across c": 4.34, "along c": 3.52}, "birefringence_at_long_wavelengths": 1.477, "birefringence_at_589_nm": 1.355, "abbe_number": null, "onset_of_direct_absorption_at_1_per_μm_eV": 1.13, "onset_above_band_gap_eV": 0.09, "onset_of_direct_absorption_at_10_per_μm_eV": 1.13, "direct_absorption_at_589_nm_per_μm": 9.2, "efficiency_of_an_ideal_solar_cell_0.5_μm_thick_by_direct_absorption_percent": 29.9}, "ground_state": {"method": "r²SCAN+rVV10", "program": "dft", "energy_above_hull_meV_per_atom": 177, "magnetic_order": "antiferromagnetic"}, "notes_on_the_results": {"notes": ["Every transition is moved up by 0.30 eV, which makes the least direct gap 1.13 eV, as in HSE06. The band gap in HSE06 is 1.04 eV, and without phonons nothing is absorbed between the two.", "The transition across r²SCAN+rVV10's least direct gap is weak: its Kane energy 2|p|²/m is 0.30 eV, as a mean over polarisations (0.45 across c and 0.00 along c). The first transition at that point whose mean Kane energy is 1 eV or more lies 2.65 eV higher. But absorption is strong just above that gap, so the transition across the least direct gap doesn't describe the edge.", "Some polarisation reaches 1 per μm at 1.13 eV, and at 1.27 eV all of them do, a spread of 0.14 eV. By axis, it is first reached at 1.13 eV across c and 1.27 eV along c.", "Up to 8 eV, the mean ε₂, smoothed, has peaks of 20 at 1.3 eV, 14 at 2.3 eV and 15 at 4.2 eV.", "Light of 589 nm lies above the direct gap, so the index there is the real part of a complex one, which we haven't tested and which can change fast with the wavelength. The mean index doesn't rise from 656 nm to 486, where it is 3.36 and 3.05, so it has no Abbe number.", "Sunlight (AM1.5G) offers 46.1 mA/cm² above the band gap of 1.04 eV, of which a film 500 nm thick on a mirror, with no reflection at its front, absorbs 43.4 by direct transitions. With only the radiative loss of a perfect absorber with that gap, a film's efficiency would be 29.9%.", "The order of its spins splits polarisations that the given structure makes alike, so the spread of the onsets is unsure, and the birefringence may owe something to that order.", "The remaining notes are on the crystal's structure and ground state.", "Another structure of this formula, one from the Materials Project in space group P-3m1, lies 56 meV per atom below the crystal.", "A non-collinear magnetic order, of which none was calculated, is likely to be lower.", "In its magnetic order, a distortion strains the crystal by up to 0.4%, which is averaged out in the structure that is given."]}, "run_times": {"this_property": ["HSE06 single point with band energies (12 atoms, 48 k-points, bands at 6 k-points, spin-polarised): 96 s on 16 vCPUs (AMD EPYC).", "PBEsol+U single point, 4 runs (12 atoms, 15 k-points, spin-polarised): 9 to 11 s each on 4 vCPUs (AMD EPYC), summing to 40 s.", "PBEsol+U search for the lowest filling of the orbitals (12 atoms, 15 k-points, spin-polarised, light settings): 9 s on 4 vCPUs (AMD EPYC).", "HSE06 single point (12 atoms, 48 k-points, spin-polarised): 3.8 min on 16 vCPUs (AMD EPYC).", "r²SCAN+rVV10 single point with independent-particle optics, 2 runs (12 atoms, 200 k-points, spin-polarised): 58 s (1 k-point for the optics, 37 empty bands) and 8.9 min (62 empty bands) on 16 vCPUs (AMD EPYC).", "Together these used 4.1 vCPU-hours."]}}